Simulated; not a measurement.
{"series": "Wet etching of Hf(NH₂)₃–NHHf(NH₂)₃, with 3 further water molecules", "what_changes": "the etchant", "about": "These values are gathered from the members' own records, and the series may have further members that aren't given here. A pair of members is compared in the methods that have both. The methods disagree on it if two put it in opposite orders, each by more than any stated margin, and it's otherwise too close to tell if one is within that margin. Signs are counted likewise. A percentage is null where the mean size is within the margin. Agreement between methods doesn't show that they're right.", "quantities": [{"quantity": "the free-energy barrier at 25 °C, in kJ/mol, as the largest rise from the separate reactants, their complex or an intermediate", "methods_and_checks": ["Each cluster is a free molecule, whose name gives the bond that breaks after a dash, or as atoms 1 and 2 of its SMILES, and one step's rate isn't a film's etch rate. The functionals' values are def2-TZVPD single points by PySCF 2.15.1, in SMD water unless another continuum is named, on B3LYP-D4's structures, which a learned potential proposed, and with B3LYP-D4's vibrations. Any CCSD(T) is Psi4 1.11's DLPNO, with MP2's correction to the basis limit and ωB97M-V's solvation. The separate reactants are the cluster alone, and the etchant with its waters, each at 1 mol/L but for water, which is pure. Every method's barrier is along the path whose top is the lowest found by ωB97M-V, though it may start from a minimum beside that path, and every method's highest free energy is on that same path, which needn't be the lowest by the other methods. These calculations missed their check against measurements. ωB97M-V's barriers are 13 kJ/mol (17%) off on average for molecules in water, and order 49 of 53 clearly different pairs rightly, but its differences are about as far off as the measured ones are large. Against films' etch rates it's 27 kJ/mol (30%) off for Si, Ge and their compounds, and 44 (54%) too low for metals' oxides. It orders only 24 of 35 clear pairs of films rightly, and wrongly makes nitride faster than silica in dilute HF, and Ge slower than Si in H₂O₂.", "A metal starts with at most four neighbours here, fewer than it has in many solids, and so may react far more easily than its film. Its levels include its uptake of water, which is taken to be fast, so they aren't like for like with a nonmetal's. It can take up only the case's own few waters, which it shares with any second metal, so it may still have too few.", {"for": ["OH⁻", "H₃O⁺ (hydrolysis)"], "about": "Water's own path also runs in such a bath, so a barrier above water's doesn't mean that this etchant slows the step."}, {"for": ["HF with H₃O⁺", "HCl"], "about": "The etchant's parts start together, and the cost of bringing them together from a dilute bath is left out."}], "members": [{"member": "water", "note": "Hydrolysis.", "ωB97M-V": 54.9, "PBE0-D3(BJ)": 47.6, "r²SCAN-D4": 44.2, "LC-ωPBE-D3(BJ)": 57.3, "ωB97M-V in C-PCM": 64.3}, {"member": "OH⁻", "note": "Hydrolysis.", "ωB97M-V": 59.6, "PBE0-D3(BJ)": 48.1, "r²SCAN-D4": 45.9, "LC-ωPBE-D3(BJ)": 55.5, "ωB97M-V in C-PCM": 95.0}, {"member": "H₃O⁺ (hydrolysis)", "note": "Hydrolysis.", "ωB97M-V": 35.9, "PBE0-D3(BJ)": 30.3, "r²SCAN-D4": 30.6, "LC-ωPBE-D3(BJ)": 35.9, "ωB97M-V in C-PCM": 33.8}, {"member": "HF", "note": "Binding first.", "ωB97M-V": 48.2, "PBE0-D3(BJ)": 43.6, "r²SCAN-D4": 40.6, "LC-ωPBE-D3(BJ)": 53.6, "ωB97M-V in C-PCM": 56.7}, {"member": "F⁻", "note": "Binding first. Its record lists a doubt.", "ωB97M-V": 56.0, "PBE0-D3(BJ)": 50.0, "r²SCAN-D4": 50.6, "LC-ωPBE-D3(BJ)": 57.2, "ωB97M-V in C-PCM": 68.0}, {"member": "HF₂⁻", "note": "Binding first.", "ωB97M-V": 44.2, "PBE0-D3(BJ)": 42.1, "r²SCAN-D4": 42.2, "LC-ωPBE-D3(BJ)": 44.2, "ωB97M-V in C-PCM": 51.6}, {"member": "HF with H₃O⁺", "note": "Binding first. Its zero leaves out the coming together of HF and H₃O⁺ from a dilute bath, whose free energy is +21 kJ/mol by ωB97M-V at 1 mol/L, from three waters round each.", "ωB97M-V": 44.1, "PBE0-D3(BJ)": 41.3, "r²SCAN-D4": 38.1, "LC-ωPBE-D3(BJ)": 46.6, "ωB97M-V in C-PCM": 38.4}, {"member": "H₃PO₄", "note": "Binding first.", "ωB97M-V": 76.6, "PBE0-D3(BJ)": 71.0, "r²SCAN-D4": 71.1, "LC-ωPBE-D3(BJ)": 79.1, "ωB97M-V in C-PCM": 81.6}, {"member": "HCl", "note": "Binding first. Its zero leaves out the coming together of Cl⁻ and H₃O⁺ from a dilute bath, whose free energy is +22 kJ/mol by ωB97M-V at 1 mol/L, from three waters round each. Its record lists a doubt.", "ωB97M-V": 59.2, "PBE0-D3(BJ)": 50.2, "r²SCAN-D4": 49.6, "LC-ωPBE-D3(BJ)": 61.6, "ωB97M-V in C-PCM": 65.7}, {"member": "H₂O₂, keeping its O–O bond", "note": "Binding first. Its record lists a doubt.", "ωB97M-V": 52.5, "PBE0-D3(BJ)": 48.8, "r²SCAN-D4": 49.8, "LC-ωPBE-D3(BJ)": 56.6, "ωB97M-V in C-PCM": 69.0}], "agreement": {"margin": 4.0, "all methods": {"on_each_member's_sign": {"agree": 10, "disagree": 0}, "on_each_pair's_order": {"agree": 25, "disagree": 3, "too_close_to_tell": 17}}, "PBE0-D3(BJ) against ωB97M-V": {"on_each_member's_sign": {"agree": 10, "disagree": 0}, "on_each_pair's_order": {"agree": 31, "disagree": 0, "too_close_to_tell": 14}, "mean_difference": -5.82, "mean_absolute_difference_as_percent_of_the_mean_size": 11.0, "mean_absolute_difference_in_changes_between_members_as_percent_of_their_mean_size": 26.1}, "r²SCAN-D4 against ωB97M-V": {"on_each_member's_sign": {"agree": 10, "disagree": 0}, "on_each_pair's_order": {"agree": 30, "disagree": 0, "too_close_to_tell": 15}, "mean_difference": -6.85, "mean_absolute_difference_as_percent_of_the_mean_size": 12.9, "mean_absolute_difference_in_changes_between_members_as_percent_of_their_mean_size": 33.0}, "LC-ωPBE-D3(BJ) against ωB97M-V": {"on_each_member's_sign": {"agree": 10, "disagree": 0}, "on_each_pair's_order": {"agree": 31, "disagree": 0, "too_close_to_tell": 14}, "mean_difference": 1.64, "mean_absolute_difference_as_percent_of_the_mean_size": 4.6, "mean_absolute_difference_in_changes_between_members_as_percent_of_their_mean_size": 22.7}, "ωB97M-V in C-PCM against ωB97M-V": {"on_each_member's_sign": {"agree": 10, "disagree": 0}, "on_each_pair's_order": {"agree": 34, "disagree": 1, "too_close_to_tell": 10}, "mean_difference": 9.29, "mean_absolute_difference_as_percent_of_the_mean_size": 20.4, "mean_absolute_difference_in_changes_between_members_as_percent_of_their_mean_size": 94.7}}}, {"quantity": "the path's highest free energy above the separate reactants at 25 °C, in kJ/mol", "methods_and_checks": ["Each cluster is a free molecule, whose name gives the bond that breaks after a dash, or as atoms 1 and 2 of its SMILES, and one step's rate isn't a film's etch rate. The functionals' values are def2-TZVPD single points by PySCF 2.15.1, in SMD water unless another continuum is named, on B3LYP-D4's structures, which a learned potential proposed, and with B3LYP-D4's vibrations. Any CCSD(T) is Psi4 1.11's DLPNO, with MP2's correction to the basis limit and ωB97M-V's solvation. The separate reactants are the cluster alone, and the etchant with its waters, each at 1 mol/L but for water, which is pure. Every method's barrier is along the path whose top is the lowest found by ωB97M-V, though it may start from a minimum beside that path, and every method's highest free energy is on that same path, which needn't be the lowest by the other methods. These calculations missed their check against measurements. ωB97M-V's barriers are 13 kJ/mol (17%) off on average for molecules in water, and order 49 of 53 clearly different pairs rightly, but its differences are about as far off as the measured ones are large. Against films' etch rates it's 27 kJ/mol (30%) off for Si, Ge and their compounds, and 44 (54%) too low for metals' oxides. It orders only 24 of 35 clear pairs of films rightly, and wrongly makes nitride faster than silica in dilute HF, and Ge slower than Si in H₂O₂.", "A metal starts with at most four neighbours here, fewer than it has in many solids, and so may react far more easily than its film. Its levels include its uptake of water, which is taken to be fast, so they aren't like for like with a nonmetal's. It can take up only the case's own few waters, which it shares with any second metal, so it may still have too few.", {"for": ["OH⁻", "H₃O⁺ (hydrolysis)"], "about": "Water's own path also runs in such a bath, so a barrier above water's doesn't mean that this etchant slows the step."}, {"for": ["HF with H₃O⁺", "HCl"], "about": "The etchant's parts start together, and the cost of bringing them together from a dilute bath is left out."}], "members": [{"member": "water", "ωB97M-V": -344.8, "PBE0-D3(BJ)": -329.9, "r²SCAN-D4": -358.0, "LC-ωPBE-D3(BJ)": -364.6, "ωB97M-V in C-PCM": -312.9}, {"member": "OH⁻", "ωB97M-V": -278.4, "PBE0-D3(BJ)": -258.0, "r²SCAN-D4": -287.4, "LC-ωPBE-D3(BJ)": -290.1, "ωB97M-V in C-PCM": -226.2}, {"member": "H₃O⁺ (hydrolysis)", "ωB97M-V": -447.7, "PBE0-D3(BJ)": -429.3, "r²SCAN-D4": -455.2, "LC-ωPBE-D3(BJ)": -466.8, "ωB97M-V in C-PCM": -444.3}, {"member": "HF", "ωB97M-V": -363.1, "PBE0-D3(BJ)": -348.5, "r²SCAN-D4": -370.4, "LC-ωPBE-D3(BJ)": -386.3, "ωB97M-V in C-PCM": -331.6}, {"member": "F⁻", "ωB97M-V": -236.3, "PBE0-D3(BJ)": -219.7, "r²SCAN-D4": -242.7, "LC-ωPBE-D3(BJ)": -249.0, "ωB97M-V in C-PCM": -221.7}, {"member": "HF₂⁻", "ωB97M-V": -310.1, "PBE0-D3(BJ)": -293.2, "r²SCAN-D4": -320.8, "LC-ωPBE-D3(BJ)": -327.3, "ωB97M-V in C-PCM": -284.5}, {"member": "HF with H₃O⁺", "ωB97M-V": -572.6, "PBE0-D3(BJ)": -540.5, "r²SCAN-D4": -562.8, "LC-ωPBE-D3(BJ)": -599.4, "ωB97M-V in C-PCM": -578.1}, {"member": "H₃PO₄", "ωB97M-V": -441.8, "PBE0-D3(BJ)": -434.0, "r²SCAN-D4": -450.4, "LC-ωPBE-D3(BJ)": -469.4, "ωB97M-V in C-PCM": -415.0}, {"member": "HCl", "ωB97M-V": -395.9, "PBE0-D3(BJ)": -378.1, "r²SCAN-D4": -396.1, "LC-ωPBE-D3(BJ)": -413.9, "ωB97M-V in C-PCM": -384.9}, {"member": "H₂O₂, keeping its O–O bond", "ωB97M-V": -327.6, "PBE0-D3(BJ)": -321.3, "r²SCAN-D4": -342.9, "LC-ωPBE-D3(BJ)": -351.1, "ωB97M-V in C-PCM": -292.2}], "agreement": {"margin": 4.0, "all methods": {"on_each_member's_sign": {"agree": 10, "disagree": 0}, "on_each_pair's_order": {"agree": 44, "disagree": 1}}, "PBE0-D3(BJ) against ωB97M-V": {"on_each_member's_sign": {"agree": 10, "disagree": 0}, "on_each_pair's_order": {"agree": 44, "disagree": 1}, "mean_difference": 16.6, "mean_absolute_difference_as_percent_of_the_mean_size": 4.5, "mean_absolute_difference_in_changes_between_members_as_percent_of_their_mean_size": 6.8}, "r²SCAN-D4 against ωB97M-V": {"on_each_member's_sign": {"agree": 10, "disagree": 0}, "on_each_pair's_order": {"agree": 45, "disagree": 0}, "mean_difference": -6.84, "mean_absolute_difference_as_percent_of_the_mean_size": 2.4, "mean_absolute_difference_in_changes_between_members_as_percent_of_their_mean_size": 6.8}, "LC-ωPBE-D3(BJ) against ωB97M-V": {"on_each_member's_sign": {"agree": 10, "disagree": 0}, "on_each_pair's_order": {"agree": 44, "disagree": 0, "too_close_to_tell": 1}, "mean_difference": -20.0, "mean_absolute_difference_as_percent_of_the_mean_size": 5.4, "mean_absolute_difference_in_changes_between_members_as_percent_of_their_mean_size": 5.7}, "ωB97M-V in C-PCM against ωB97M-V": {"on_each_member's_sign": {"agree": 10, "disagree": 0}, "on_each_pair's_order": {"agree": 45, "disagree": 0}, "mean_difference": 22.7, "mean_absolute_difference_as_percent_of_the_mean_size": 6.4, "mean_absolute_difference_in_changes_between_members_as_percent_of_their_mean_size": 17.7}}}, {"quantity": "the free energy of the whole reaction with the neutral reagent, between separate molecules with no explicit water at 25 °C, in kJ/mol", "methods_and_checks": ["Each cluster is a free molecule, whose name gives the bond that breaks after a dash, or as atoms 1 and 2 of its SMILES, and one step's rate isn't a film's etch rate. The functionals' values are def2-TZVPD single points by PySCF 2.15.1, in SMD water unless another continuum is named, on B3LYP-D4's structures, which a learned potential proposed, and with B3LYP-D4's vibrations. Any CCSD(T) is Psi4 1.11's DLPNO, with MP2's correction to the basis limit and ωB97M-V's solvation. The separate reactants are the cluster alone, and the etchant with its waters, each at 1 mol/L but for water, which is pure.", "Against eight measured equilibria, ωB97M-V's net reactions are 28 kJ/mol (109%) too favourable for the four in which HF replaces a borate's OH, and 6 (47%) off on average for the rest.", {"for": ["HF"], "about": "Against the NBS tables (Wagman et al., J. Phys. Chem. Ref. Data 11, Suppl. 2, 1982), ωB97M-V in SMD hydrates a lone HF 14 kJ/mol (43%) too weakly, and a water 4 kJ/mol (16%) too strongly, which by itself makes the side with HF too high."}], "members": [{"member": "water", "ωB97M-V": -61.2, "PBE0-D3(BJ)": -57.2, "r²SCAN-D4": -60.3, "LC-ωPBE-D3(BJ)": -61.9, "CCSD(T)": -56.2, "ωB97M-V in C-PCM": -59.7}, {"member": "HF", "ωB97M-V": -117.2, "PBE0-D3(BJ)": -113.2, "r²SCAN-D4": -119.0, "LC-ωPBE-D3(BJ)": -120.9, "CCSD(T)": -110.4, "ωB97M-V in C-PCM": -110.5}, {"member": "H₃PO₄", "note": "The form of [NH2][Hf]([NH2])([NH2])[O]P(=O)(O)O that is used has NH₃(Hf) and O(P) in place of the named form's NH₂(Hf) and OH(P), since none was found that is clearly lower by ωB97M-V.", "ωB97M-V": -143.4, "PBE0-D3(BJ)": -143.9, "r²SCAN-D4": -144.6, "LC-ωPBE-D3(BJ)": -153.5, "CCSD(T)": -140.3, "ωB97M-V in C-PCM": -105.2}, {"member": "HCl", "ωB97M-V": -109.9, "PBE0-D3(BJ)": -112.4, "r²SCAN-D4": -112.2, "LC-ωPBE-D3(BJ)": -110.1, "CCSD(T)": -105.0, "ωB97M-V in C-PCM": -106.6}, {"member": "H₂O₂, keeping its O–O bond", "ωB97M-V": -63.6, "PBE0-D3(BJ)": -57.7, "r²SCAN-D4": -68.6, "LC-ωPBE-D3(BJ)": -60.4, "CCSD(T)": -64.0, "ωB97M-V in C-PCM": -62.5}], "agreement": {"margin": 4.0, "all methods": {"on_each_member's_sign": {"agree": 5, "disagree": 0}, "on_each_pair's_order": {"agree": 6, "disagree": 1, "too_close_to_tell": 3}}, "PBE0-D3(BJ) against ωB97M-V": {"on_each_member's_sign": {"agree": 5, "disagree": 0}, "on_each_pair's_order": {"agree": 8, "disagree": 0, "too_close_to_tell": 2}, "mean_difference": 2.18, "mean_absolute_difference_as_percent_of_the_mean_size": 3.4, "mean_absolute_difference_in_changes_between_members_as_percent_of_their_mean_size": 9.8}, "r²SCAN-D4 against ωB97M-V": {"on_each_member's_sign": {"agree": 5, "disagree": 0}, "on_each_pair's_order": {"agree": 9, "disagree": 0, "too_close_to_tell": 1}, "mean_difference": -1.88, "mean_absolute_difference_as_percent_of_the_mean_size": 2.3, "mean_absolute_difference_in_changes_between_members_as_percent_of_their_mean_size": 5.9}, "LC-ωPBE-D3(BJ) against ωB97M-V": {"on_each_member's_sign": {"agree": 5, "disagree": 0}, "on_each_pair's_order": {"agree": 9, "disagree": 0, "too_close_to_tell": 1}, "mean_difference": -2.3, "mean_absolute_difference_as_percent_of_the_mean_size": 3.6, "mean_absolute_difference_in_changes_between_members_as_percent_of_their_mean_size": 13.8}, "CCSD(T) against ωB97M-V": {"on_each_member's_sign": {"agree": 5, "disagree": 0}, "on_each_pair's_order": {"agree": 9, "disagree": 0, "too_close_to_tell": 1}, "mean_difference": 3.88, "mean_absolute_difference_as_percent_of_the_mean_size": 4.1, "mean_absolute_difference_in_changes_between_members_as_percent_of_their_mean_size": 7.5}, "ωB97M-V in C-PCM against ωB97M-V": {"on_each_member's_sign": {"agree": 5, "disagree": 0}, "on_each_pair's_order": {"agree": 6, "disagree": 1, "too_close_to_tell": 3}, "mean_difference": 10.2, "mean_absolute_difference_as_percent_of_the_mean_size": 10.3, "mean_absolute_difference_in_changes_between_members_as_percent_of_their_mean_size": 36.4}}}]}